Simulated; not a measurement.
{"formula": "K4Tl3ScO8", "space_group": "R-3m", "property": "electric field gradients and quadrupole couplings", "method": {"name": "r²SCAN", "program": "dft", "known_error": "In our tests on 74 crystals, 83 quadrupole couplings of various elements lay typically 10% from the measured ones, and within 25% four times in five, though small ones can be far off."}, "notes": ["The gradients are for atoms at rest. Vzz is the tensor's principal value of largest size. A coupling is the size of eQVzz/h, for the isotope's tabulated quadrupole moment Q (Stone, IAEA, INDC(NDS)-0833, 2021). A site's number counts its element's sites in the structure's order.", "Spin–orbit coupling is left out, which can move the gradients at and beside Tl. In our tests it moved some heavy elements' by next to nothing, and Bi's in Bi₂Se₃ by over half.", "We haven't compared a gradient at Tl with measurement, so the known error doesn't cover it.", "The remaining notes are on the crystal's structure and ground state.", "The gap in r²SCAN is typically 20 to 30% too narrow, by our tests."], "values": {"sites": {"K1": {"Vzz_1e21_V_per_m2": -3.48, "asymmetry": 0.0, "isotope": "39K", "quadrupole_coupling_size_MHz": 5.07, "highest_NQR_line_MHz": 2.54}, "K2": {"Vzz_1e21_V_per_m2": -4.53, "asymmetry": 0.08, "isotope": "39K", "quadrupole_coupling_size_MHz": 6.61, "highest_NQR_line_MHz": 3.31}, "Tl": {"Vzz_1e21_V_per_m2": 12.1, "asymmetry": 0.15}, "Sc": {"Vzz_1e21_V_per_m2": 2.11, "asymmetry": 0.0, "Vzz_axis": "along c", "isotope": "45Sc", "quadrupole_coupling_size_MHz": 11.2, "highest_NQR_line_MHz": 2.4}, "O1": {"Vzz_1e21_V_per_m2": -2.99, "asymmetry": 0.0, "isotope": "17O", "quadrupole_coupling_size_MHz": 1.85, "highest_NQR_line_MHz": 0.556}, "O2": {"Vzz_1e21_V_per_m2": -4.97, "asymmetry": 0.32, "isotope": "17O", "quadrupole_coupling_size_MHz": 3.08, "highest_NQR_line_MHz": 0.905}}}, "structure": {"cell": {"a": 6.78, "c": 18.365}, "sites": [["K", "3a", 0, 0, 0], ["K", "9e", 0.5, 0, 0], ["Tl", "9d", 0.5, 0, 0.5], ["Sc", "3b", 0, 0, 0.5], ["O", "6c", 0, 0, 0.2314], ["O", "18h", 0.1574, 0.8426, 0.5636]], "relaxed_in": "r²SCAN", "starting_structure": "a calculated one from the Alexandria database"}, "ground_state": {"method": "r²SCAN", "program": "dft", "energy_above_hull_meV_per_atom": 29, "magnetic_order": "none"}, "run_times": {"this_property": ["r²SCAN single point with electric field gradients (16 atoms, 196 k-points): 12 s on 4 vCPUs (Intel Xeon)."]}}